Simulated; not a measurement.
{"material": "amorphous Si₇₅Al₂₅ oxynitride with 47% N", "nominal_atomic_percent": {"Al": 9.93, "N": 28.34, "O": 31.95, "Si": 29.78}, "how_its_cells_were_made": "The learned potential PET-MAD-S 1.6 cooled 6 melts of about 98 atoms (starting temperature 3800 to 4300 K) at 84 to 95 K/ps, with its pressure corrected to DFT's, to 45% of their starting temperature, and then to 300 K in a few ps. VASP, in r²SCAN+rVV10 without spin, then relaxed each glass's atoms and volume at 0 K. Springs kept the hot anions from pairing. So fast a quench leaves more disorder than a real glass has, and the composition may really crystallise or unmix.", "cell": "Number 5 of 6. One cell's values scatter about the glass's.", "atoms_in_the_cell": {"Al": 10, "N": 28, "O": 31, "Si": 29}, "structure": {"method": "A learned potential's quench, last relaxed in r²SCAN+rVV10 by our DFT code.", "cubic_cell_side_angstrom": 10.589, "positions_angstrom": {"Al": [[0.77, 3.77, 7.79], [3.61, 2.63, 6.9], [10.25, 3.97, 5.06], [7.45, 4.03, 6.0], [3.24, 2.07, 3.93], [0.54, 9.9, 8.2], [9.11, 8.4, 0.55], [4.15, 3.51, 9.64], [2.43, 5.41, 0.57], [3.5, 7.19, 5.66]], "N": [[2.72, 5.89, 6.62], [6.97, 1.17, 9.18], [0.38, 9.68, 1.24], [9.78, 3.94, 3.22], [5.82, 3.27, 10.5], [1.99, 10.4, 9.37], [4.67, 5.11, 8.63], [9.92, 9.15, 3.78], [5.95, 0.55, 1.14], [7.28, 2.64, 2.56], [8.93, 4.99, 5.79], [10.52, 6.95, 2.84], [2.67, 0.43, 4.45], [8.79, 7.32, 7.48], [6.28, 7.51, 8.72], [2.19, 5.92, 9.46], [3.32, 0.84, 7.14], [9.66, 0.6, 8.31], [8.74, 0.85, 0.73], [1.14, 4.92, 4.46], [8.27, 9.3, 9.76], [8.1, 7.87, 1.98], [2.6, 3.58, 8.13], [7.94, 2.44, 6.85], [1.03, 4.72, 1.46], [0.66, 8.03, 8.59], [0.08, 2.74, 6.48], [3.72, 6.05, 4.31]], "O": [[4.21, 1.58, 9.68], [7.3, 4.89, 8.92], [4.91, 1.86, 3.58], [10.2, 1.06, 3.03], [8.43, 4.04, 0.64], [2.26, 2.61, 2.69], [4.85, 9.99, 8.81], [10.51, 5.21, 8.25], [2.19, 8.15, 0.27], [1.14, 9.91, 6.57], [7.79, 0.11, 3.28], [3.58, 6.17, 1.54], [8.13, 7.38, 4.77], [3.59, 7.92, 8.64], [2.15, 8.64, 3.16], [5.31, 2.68, 7.45], [5.69, 6.93, 2.81], [9.11, 7.0, 9.88], [5.01, 4.31, 2.68], [3.46, 8.93, 5.44], [4.66, 9.49, 3.0], [0.74, 1.88, 0.75], [6.57, 5.91, 0.53], [3.22, 10.41, 1.15], [9.27, 0.6, 5.52], [6.25, 3.7, 4.87], [3.23, 3.34, 5.3], [7.68, 5.34, 2.78], [2.9, 3.61, 0.31], [5.05, 8.64, 0.39], [6.67, 5.8, 6.64]], "Si": [[6.71, 2.04, 7.8], [4.78, 9.89, 1.42], [4.47, 5.85, 2.81], [1.94, 9.75, 0.36], [3.5, 0.35, 8.75], [5.78, 1.61, 10.38], [2.12, 7.56, 9.33], [5.86, 3.14, 3.43], [10.12, 6.74, 8.48], [8.39, 3.94, 2.31], [7.04, 4.46, 10.5], [6.12, 5.81, 8.24], [7.43, 1.03, 1.97], [8.24, 6.44, 6.11], [6.99, 6.57, 1.96], [9.01, 7.71, 3.44], [1.66, 3.14, 1.34], [4.98, 8.46, 9.35], [2.51, 10.48, 6.03], [8.48, 0.38, 9.59], [7.95, 7.91, 8.85], [9.28, 0.11, 4.0], [0.59, 8.56, 2.78], [0.37, 5.19, 2.94], [3.05, 5.27, 8.15], [9.48, 1.59, 6.84], [10.31, 0.81, 1.44], [3.29, 9.59, 3.84], [2.65, 4.96, 5.1]]}}, "density": {"method": "The volume that VASP's r²SCAN+rVV10 gave after the learned potential's quench.", "known_error": "It was 4% from the measured density (root mean square) in 45 oxide glasses and dense films.", "g_per_cm3": 2.76}, "thermal_conductivity": {"method": "Calculated by the harmonic theory of Allen and Feldman, in r²SCAN+rVV10 without spin, by our plane-wave PAW DFT code. That relaxed the cell's atoms again at its volume, to 0.003 eV/Å, and found its force constants by perturbation theory, at 500 eV and Γ. They were interpolated to 4×4×4 wavevectors, with the long-ranged forces of the Born charges. A mode's diffusivity sums its couplings to the others by the heat flux, and we gave that sum's delta function a Gaussian's standard deviation of 1.7 meV, which is four spacings of the lower half of the modes. The modes have Bose–Einstein statistics, and the structure is frozen at every temperature. Anharmonicity, the long free paths of sound waves, any electrons' heat and a film's interfaces are left out.", "known_error": "It usually reads low, and it failed its check on films. For about 55 bulk oxide glasses at room temperature, it gave a median 0.8 of the measured value, and 0.65 to 1.1 for eight in ten. About a quarter of those were measured as diffusivities, which we multiplied by our own heat capacities. For 19 oxide and nitride films the median was 0.8 too, but that range was 0.5 to 1.6, and it predicted the changes between one laboratory's films no better than assuming none. In–Zn and In–Ga–Zn oxides read 0.45 to 0.75, and no oxide of Hf or Zr could be checked. Other temperatures are nearly unchecked, and the cold values can be much lower still, as Si₃N₄'s was at 100 K.", "cautions": ["Some of these results are doubtful; see the notes after them."], "at_300_k_w_per_m_k": 1.16, "along_x_y_and_z_at_300_k_w_per_m_k": [1.18, 1.15, 1.13], "by_temperature_w_per_m_k": {"100 K": 0.467, "150 K": 0.721, "200 K": 0.91, "250 K": 1.05, "300 K": 1.16, "400 K": 1.3, "500 K": 1.38, "600 K": 1.44}, "notes_on_the_results": {"cautions": ["In this cell, halving or doubling the Gaussian changes the value at 100 K by 13%."]}}, "dielectric_response": {"method": "Perturbation theory in r²SCAN+rVV10 by our DFT code, on a shifted 2×2×2 mesh, with the ions' part from the harmonic modes at Γ. One soft mode can dominate that part in a cell.", "known_error": "These weren't themselves checked against measurements. In 356 oxide cells both constants were a median 2% above those of a method in VASP, whose static constant erred by about 25% against measured oxides. That one was 1.6 to 1.8 times too high for five of nine films with much La or Zr, and only 0.4 to 0.6 of the four highest measured constants, those of Nb₂O₅, SrTa₂O₆, LaLuO₃ and a bismuth borate.", "electronic_dielectric_constant": 3.14, "static_dielectric_constant": 6.53, "mean_born_charges_e": {"Al": 2.7, "N": -2.2, "O": -1.85, "Si": 3.18}}, "run_times": ["r²SCAN+rVV10 relaxation, perturbation theory with a field and Allen–Feldman sums in our DFT code (98 atoms): 365 s on 16 vCPUs (AMD EPYC)."]}